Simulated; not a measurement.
{"formula": "PdBr2", "space_group": "C2/c", "property": "effective masses", "method": {"name": "r²SCAN+rVV10 without spin–orbit coupling or phonons, as the bare bands' conductivity masses, averaged over each edge's carriers at 300 K", "program": "The DFT code and BoltzTraP2 26.3.1"}, "notes": ["A carrier's mass is the harmonic mean over directions.", "The distance to the next band is the least at one k-point, among the states within 0.1 eV of the edge.", "Coordinates of k are in the reciprocal axes of the conventional cell.", "The remaining notes are on the crystal's structure and ground state.", "A real form can lie above another if it is made at high pressure or temperature. DFT can also misrank two forms, as r²SCAN puts rutile above anatase, and hcp Co above bcc."], "caution": "Some of these results are doubtful; see the notes after them.", "structure": {"cell": {"a": 12.847, "b": 3.917, "c": 6.519, "beta": 101.44}, "sites": [["Pd", "4a", 0, 0, 0], ["Br", "8f", 0.1327, 0.1881, 0.3019]], "relaxed_in": "r²SCAN+rVV10", "starting_structure": "a calculated one from the Materials Project"}, "values": {"electron_mass_mₑ": 0.69, "electron_masses_by_direction_mₑ": {"at 15° from the normal to the ab plane": 0.38, "at 15° from a": 0.7, "along b": 3.1}, "electron_density_of_states_mass_mₑ": 1.4, "effective_density_of_conduction_states_at_300_K_per_cm3": 4.3e+19, "conduction_bottom_at": "near k = (0.85, 0.02, −0.53)", "distance_to_the_next_conduction_band_eV": 0.0, "hole_mass_mₑ": 1.7, "hole_masses_by_direction_mₑ": {"along b": 1.1, "at 2° from the normal to the bc plane": 2.2, "at 2° from c": 2.6}, "hole_density_of_states_mass_mₑ": 1.8, "effective_density_of_valence_states_at_300_K_per_cm3": 6.1e+19, "valence_top_at": "Γ", "distance_to_the_next_valence_band_eV": 0.21}, "ground_state": {"method": "r²SCAN+rVV10", "program": "dft", "energy_above_hull_meV_per_atom": 21, "magnetic_order": "none"}, "notes_on_the_results": {"notes": ["The gap of these bands, 0.76 eV, is well under HSE06's with spin–orbit coupling, 1.84, so their edges may be other states than the real ones, or have other shapes.", "The remaining notes are on the crystal's structure and ground state.", "The crystal lies 21 meV per atom above another structure of this formula, one built by analogy with a form of PdI₂, in space group P2_1/c.", "In our tests on compounds of Rh, Ir, Pd, Pt or Au with oxygen or a halogen, so narrow a gap in r²SCAN+rVV10 was typically 45 to 65% narrower than HSE06's, which may itself be too wide."], "on_the_method": {"known_error": "These bands' gap is far from HSE06's, which our tests don't cover, and a light band's mass can then be off by a factor of two or more."}}, "run_times": {"this_property": ["r²SCAN+rVV10 single point with band energies, 2 runs (6 atoms, 128 k-points): 7 s (bands at 1 k-point) and 12 s (bands at 112 k-points) on 4 vCPUs (AMD EPYC).", "r²SCAN+rVV10 single point with band energies, 4 runs (6 atoms, 128 k-points): from 7 s (bands at 243 k-points) to 10 s (bands at 320 k-points) on 16 vCPUs (AMD EPYC), summing to 34 s.", "BoltzTraP2, band interpolation and Boltzmann transport (6 atoms, 5 bands, 605 irreducible k-points): 17 s on 4 vCPUs (AMD EPYC).", "Together these used 11 vCPU-minutes."]}}